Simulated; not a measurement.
{"formula": "K2FeO4", "space_group": "Pnma", "property": "a calculation that gave no result", "of": {"calculation": "magnetocrystalline anisotropy", "settings": {"functional": "r2SCAN", "self-consistent": false}}, "method": {"name": "magnetocrystalline anisotropy, for the crystal as relaxed in r²SCAN+U (U = 2.5 eV on Fe)", "program": "dft"}, "notes": ["The remaining notes are on the crystal's structure and ground state.", "In our tests on oxides, the gap in r²SCAN with a U missed measured ones by 0.5 eV on average, and was about as often too wide as too narrow.", "r²SCAN+U can choose the wrong magnetic order, or give one to a crystal that really has none."], "caution": "The crystal's structure or ground state is in some doubt; see the notes after the results.", "structure": {"cell": {"a": 7.648, "b": 5.789, "c": 10.263}, "sites": [["K", "4c", 0.0168, 0.25, 0.1952], ["K", "4c", 0.3387, 0.25, 0.9107], ["Fe", "4c", 0.2691, 0.25, 0.5774], ["O", "4c", 0.2031, 0.25, 0.4248], ["O", "4c", 0.4824, 0.25, 0.5866], ["O", "8d", 0.1896, 0.019, 0.6486]], "relaxed_in": "r²SCAN+U (U = 2.5 eV on Fe)", "starting_structure": "a calculated one from the Materials Project"}, "ground_state": {"method": "r²SCAN+U", "program": "dft", "energy_above_hull_meV_per_atom": 73, "magnetic_order": "antiferromagnetic", "kind_of_order_is_decided_in_this_method": false}, "notes_on_the_results": {"notes": ["The anisotropy is not settled, since the spins' response to spin–orbit coupling comes out unstable. An unstable response may be the method's fault, or the calculated collinear order may be no minimum.", "The remaining notes are on the crystal's structure and ground state.", "The magnetic order is undecided, since the lowest states are too close to rank with confidence.", "The gap depends on the order: in r²SCAN+U and on the same k-points, another state, with a net moment of 1.0 μB per formula unit, has a gap that is 0.14 eV narrower."]}, "run_times": {"this_calculation": ["r²SCAN single point with force-theorem magnetic anisotropy, stopped by an error, 3 runs (28 atoms, 24 k-points, spin-polarised): 81 s to 2.6 min each on 16 vCPUs (AMD EPYC), summing to 5.8 min."]}}